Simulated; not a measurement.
{"step": "Ru(chd)(CO)3* → Ru(chd)(CO)2* + CO*", "covered_by": "O*, 10 in the cell, or 5.9 a nm²", "abbreviations": {"chd": "1,3-cyclohexadiene, C6H8"}, "face": "Ru(10-15)", "about": "Part of a network of reactions for the thermal atomic layer deposition of Ru on itself. The slab was cut from the crystal at rev-vdW-DF2's lattice (a = 2.711, c = 4.276 Å), and is 7.2 Å thick, with its lowest 50% of atoms held. It has narrow (0001) terraces, between steps of both close-packed sorts. In rev-vdW-DF2's tests of this slab with Cl, CO and an adatom, a finer k-mesh than the energies' moved an energy of adsorption by up to 0.01 eV (0.6%), a wider cell (where the site was the same) by 0.01 eV (0.6%), and more held layers by 0.13 eV (7.0%), where the percentages are of those energies' mean size.", "method": "Plane-wave PAW DFT in our DFT code. rev-vdW-DF2 made the structures and vibrations, from starts that learned potentials proposed, and r²SCAN+rVV10, optB88-vdW and RPBE are single points on those structures. optB88-vdW is close kin to rev-vdW-DF2, so their agreement shows little. RPBE has no dispersion, so it binds large fragments too weakly, to the slab and to each other. A star marks what is adsorbed. Energies are electronic, with no zero-point energy unless they say so. PET-MAD ran with D3 dispersion. The slab is Ru100, with its lowest 50 atoms held, in a cell of 1.69 nm² by 25 Å, with a dipole correction. Its k-mesh is 2×2 shifted for structures and 2×2 shifted for energies, which are extrapolated from a Gaussian smearing of 0.2 eV. Each energy had a search for lower electronic states. rev-vdW-DF2's also tested for a magnet, and the other methods have spin only where it found one. In a bond or a structure the slab's atoms are marked (s) and the layer's (l), and z is from the slab's highest atom under the layer alone. Atoms count as bonded within 1.22 times the sum of their covalent radii plus 0.1 Å, and hollows of different stacking aren't told apart. Wavenumbers are with the slab held still, so by the reduced mass the stretch of a bond to one of its atoms is too low, by up to about half where that atom is much the lighter. The layer is held still too, so the stretch of a heavy atom's bond to one of its light atoms can be several times too low. The layer's copies are spectators, and whatever the equation names is added to them. Every structure has that same count, which stay whole on the slab but are arranged anew, and its energy is taken against the layer alone, as its own search arranged it, which needn't be the lowest way. What is added can squeeze the spectators into the rest of a small cell, which can cost more than on a wide face at this coverage. Only a metal atom that is added, bare or in a complex, may bond to spectators, and not if one of its ligands is their like. Any other bond to one counts as another species, and so as another step. Whether such a layer would form, or last at a process's temperature, isn't tested here. Each reactant and product is at its lowest found, in a cell of its own with the whole layer. But Ru(chd)(CO)3* was sought by landing the free molecule, so a lower form may lie behind a barrier. A path may pass through such a form, and the values still count from the given one.", "the_layer_alone_in_rev-vdW-DF2": {"copies_by_their_bonds": {"O to 3 Ru": 8, "O to 2 Ru": 2}}, "search": "The learned potential PET-MAD began 18 scans and 40 guesses with the bonds half made, tried tops in 64 further arrangements of the spectators, and refined the lowest. A further search put DFT's top on the clean face among the spectators. DFT tried only the lowest few paths, and a lower one may exist. Moves between sites, of the spectators too, are taken to be faster than the step.", "known_errors": ["Against 15 barriers of small molecules on Ru, Rh, Ir and NiAl, derived from measurements (three are those of functionals that match molecular beams, one of them RPBE), the mean absolute error was 0.41 eV (46% of the mean size) in rev-vdW-DF2, 0.50 (55%) in r²SCAN+rVV10, 0.35 (39%) in optB88-vdW and 0.16 (18%) in RPBE. On average rev-vdW-DF2 put the 7 from the gas 0.56 eV (77%) too low, the 5 splittings on the surface 0.29 eV (31%) too low and the 3 recombinations 0.28 eV (22%) too high. In rev-vdW-DF2, 29 differences between them of over 0.2 eV (0.87 on average) were 58% off, and 86% had the right sign. So rev-vdW-DF2 missed our pass mark (0.2 eV and 25%, with differences under 50% off and 85% right in sign). RPBE met it. Trends between faces are barely tested. No measured case had a halogen, a precursor or a large ligand, or was on Mo or a silicide.", "In all 26 whole reactions that were checked against tabulated enthalpies (of metal halides, carbonyls and RuO₄), all four methods put the way from the gaseous precursor to the film too far uphill, by a mean 1.6 to 1.9 eV a molecule (47% to 57% of the mean size). Their spread doesn't show this error, and how it's shared among the steps is unknown.", "That check is of clean faces. Among spectators only two values were checked, water's binding among O on Ru and CO's barrier to burning among O on Rh (with 0.44 of a layer, against the measured 0.5), and the mean absolute error was 0.18 eV (20% of the mean size) in rev-vdW-DF2, 0.33 (37%) in r²SCAN+rVV10, 0.18 (21%) in optB88-vdW and 0.27 (30%) in RPBE. These are too few for a pass.", "A lower arrangement may exist. A fragment that is no step's reactant has seldom had such a start.", "Of 161 random states and tops on covered faces, a search twice as long from another seed found one lower by over 0.1 eV for 29 (18%), by 1.12 eV at most, and only a higher one for 25. It found one for 1 of the 2 that had none.", "In 14 random cases with no spin in the narrower cells, VASP's r²SCAN+rVV10 gave the saddles' heights over their two ends within 0.008 eV of this program's on average (1.0% of their mean size), and 0.04 eV at worst."], "outcome": "The top is a saddle that was converged on DFT's forces, with a negative curvature along its mode. DFT relaxations from its two sides gave the structures before and after it. Those could stop at 0.05 eV/Å, so either may be a shelf and no true minimum.", "top_above_the_reactants_eV": {"covered": {"rev-vdW-DF2": 0.06, "r²SCAN+rVV10": 0.09, "optB88-vdW": 0.06, "RPBE": -0.02, "range": "0.11 eV, of values near zero (0.03 eV without RPBE)"}}, "top_above_the_free_molecule_eV": {"covered": {"rev-vdW-DF2": -2.47, "r²SCAN+rVV10": -2.93, "optB88-vdW": -2.52, "RPBE": 0.19, "range": "3.12 eV, 154% of their mean size (0.46 eV without RPBE)", "signs": "differ, but only by RPBE's"}}, "entrance": "PET-MAD pressed the molecule through the layer onto the slab and lifted it off in several ways, and DFT relaxed only the highest point of the lowest one or two, with the height of its centre held and springs that keep its bonds from stretching far, which can raise it. A point whose layer then moved by over 0.8 Å is passed over, so the easiest way in may be lower. It lay 3.1 Å from the slab, and at -0.37 eV against the free molecule in rev-vdW-DF2. So no clear barrier over the gas was seen, but the potential may hide one further in.", "rates": {"about": "By transition-state theory, at kT/h over the highest in free energy of the top and the two sides, with no tunnelling, diffusion or count of equivalent paths. Where two fragments meet, a constant is per site, and is to be multiplied by both coverages. The adsorbate's atoms vibrate harmonically on a rigid slab, with imaginary modes and those under 50 cm⁻¹ raised to that, which understates the entropy of what is loosely bound. They leave out the layer's own vibrations and the entropy of its arrangements. The products apart have no energy here, so no rise to them is counted.", "°C": [200, 300, 400], "forward": {"rev-vdW-DF2_zero_point_change_to_the_top_eV": -0.01, "rev-vdW-DF2_prefactor_over_the_top_at_300_°C_per_s": "4.3e+12", "log10_rate_constant_per_s": {"rev-vdW-DF2": [12.0, 12.1, 12.2], "r²SCAN+rVV10": [11.7, 11.9, 12.0], "optB88-vdW": [12.1, 12.2, 12.3], "RPBE": [12.9, 12.9, 12.9], "range": [1.2, 1.0, 0.9], "range_without_RPBE": [0.4, 0.3, 0.3]}}, "from_the_gas": {"about": "Of an ideal gas that is trapped at every collision, and then either leaves or takes this step, on 15 sites a nm². It assumes a free way to where the path begins, which may be a ready hole in the layer, so the real chance may be orders of magnitude lower.", "collisions_per_site_and_s_at_10_Pa": [5000.0, 4500.0, 4200.0], "log10_chance_per_collision_if_the_way_in_is_free": {"rev-vdW-DF2": [0.0, 0.0, 0.0], "r²SCAN+rVV10": [0.0, 0.0, 0.0], "optB88-vdW": [0.0, 0.0, 0.0], "RPBE": [-10.4, -9.9, -9.6], "range": [10.4, 9.9, 9.6], "range_without_RPBE": [0.0, 0.0, 0.0]}}}, "in_rev-vdW-DF2": {"apart": {"Ru(chd)(CO)3*": "Ru to 3 Ru; C to 2 Ru (×2); C to 1 Ru; O to 1 Ru (×2)"}, "along_the_path": {"before": {"eV_against_the_top_on_the_structures_mesh": -0.06, "parting_Ru1–O17_Å": 2.34, "bonded": "Ru to 3 Ru; C to 2 Ru (×2); C to 1 Ru; O to 1 Ru (×2)"}, "top": {"eV_against_the_top_on_the_structures_mesh": 0.0, "parting_Ru1–O17_Å": 2.87, "bonded": "Ru to 3 Ru; C to 2 Ru (×2); C to 1 Ru; O to 1 Ru (×2)"}, "after": {"eV_against_the_top_on_the_structures_mesh": -0.32, "parting_Ru1–O17_Å": 4.41, "bonded": "Ru to 4 Ru; C to 4 Ru; C to 1 Ru; C to 2 Ru; O to 1 Ru"}}, "at_the_top": {"bonds_to_the_slab_Å": {"Ru1–Ru(s)": [2.83, 3.0, 3.02], "C16–Ru(s)": [2.01, 2.01], "C18–Ru(s)": [2.0], "O19–Ru(s)": [2.35], "C20–Ru(s)": [2.01, 2.35], "O21–Ru(s)": [2.14]}, "own_bonds_Å": {"Ru1–C2": 2.15, "Ru1–C4": 2.25, "C2–C4": 1.44, "Ru1–C6": 2.54, "C4–C6": 1.4, "C6–C8": 1.49, "C8–C11": 1.54, "Ru1–C14": 2.3, "C2–C14": 1.42, "C11–C14": 1.5, "C16–O17": 1.19, "Ru1–C18": 1.97, "C18–O19": 1.22, "Ru1–C20": 2.0, "C20–O21": 1.25}, "bader_charge_e": -0.6, "bader_charges_e": {"Ru1": 0.6, "C2": -0.08, "C4": -0.08, "C6": -0.08, "C8": 0.05, "C11": 0.06, "C14": -0.08, "C16": 0.68, "O17": -1.12, "C18": 0.62, "O19": -1.1, "C20": 0.49, "O21": -1.06}, "work_function_eV": {"the_layer_alone": 5.87, "with_it": 5.09}, "wavenumbers_cm-1": "88i 65 72 78 109 117 134 163 168 177 199 223 265 275 276 299 310 349 365 388 418 432 435 442 532 536 554 580 638 754 815 837 859 888 929 961 979 997 999 1069 1133 1144 1168 1213 1279 1313 1340 1402 1406 1417 1420 1445 1492 1544 1706 2894 2909 2997 3017 3069 3083 3093 3108", "to_the_nearest_spectators_Å": ["H7–O(l) 2.19", "H5–O(l) 2.37", "O17–O(l) 2.75"]}}, "notes": ["Ru(chd)(CO)3* is bound differently on the clean face (Ru to 3 Ru; C to 1 Ru (×2); C to 2 Ru (×2); O to 1 Ru (×2)), so the two faces' values are of unlike states.", "In RPBE the reactant lies above the free molecule at this structure, so barriers and rates from that state mean little there."], "doubts": ["Some of these results are doubtful; see the notes after them."], "notes_on_the_results": {"doubts": ["Ru(chd)(CO)3* has a ligand that touches its Ru only by another atom than the usual C, which is 3.01 Å away.", "In rev-vdW-DF2 1 of 9 starts of Ru(chd)(CO)3* didn't stay as they were. The lowest of those became Ru(chd)(CO)2* + CO*, 0.20 eV above the given state, which may be short-lived.", "In rev-vdW-DF2 1 of 5 starts of Ru(chd)(CO)3* on the clean face didn't stay as they were. The lowest of those became Ru(chd)(CO)2* + CO*, 0.67 eV below the given state, which may be short-lived.", "On PET-MAD 11 of 64 starts of Ru(chd)(CO)3* on the clean face broke up, so it may split as it lands. Its state is only the lowest that stayed whole."]}, "run_times": ["a search for a fragment's layers with the learned potential PET-MAD (140 atoms): 4,876 s on 16 vCPUs (AMD EPYC).", "anneals by molecular dynamics, and relaxations with a learned potential, and not DFT (110 atoms): 48 s on one shared H100.", "relaxations with a learned potential, and not DFT (110 atoms): 1 s on one shared H100.", "rev-vdW-DF2 relaxation of a slab in our DFT code, 5 runs (110 atoms): 115 to 188 s each on 16 vCPUs (AMD EPYC).", "rev-vdW-DF2 single point on a slab in our DFT code, with a search for lower electronic states, 4 runs (110 to 131 atoms): 81 to 1,042 s each on 16 vCPUs (AMD EPYC, Intel Xeon).", "a search for a fragment's poses with the learned potential PET-MAD (121 atoms): 1,047 s on 16 vCPUs (AMD EPYC).", "a search for a step's saddles with the learned potential PET-MAD, 3 runs (121 to 131 atoms): 1,367 to 1,779 s each on 16 vCPUs (AMD EPYC, Intel Xeon).", "a search for a fragment's poses among spectators with the learned potential PET-MAD (131 atoms): 1,625 s on 16 vCPUs (AMD EPYC).", "rev-vdW-DF2 search for a saddle and its ends in our DFT code, with the learned potential PET-MAD choosing the steps, 3 runs (131 atoms): 1,939 to 2,874 s each on 16 vCPUs (Intel Xeon).", "r²SCAN+rVV10 single point on a slab in our DFT code, with a search for lower electronic states, 2 runs (110 to 131 atoms): 320 to 335 s each on 16 vCPUs (AMD EPYC).", "optB88-vdW single point on a slab in our DFT code, with a search for lower electronic states, 2 runs (110 to 131 atoms): 89 to 96 s each on 16 vCPUs (AMD EPYC).", "RPBE single point on a slab in our DFT code, with a search for lower electronic states, 2 runs (110 to 131 atoms): 61 to 219 s each on 16 vCPUs (AMD EPYC, Intel Xeon).", "rev-vdW-DF2 force constants of an adsorbate by finite differences in our DFT code, 4 runs (131 atoms): 1,349 to 1,691 s each on 16 vCPUs (AMD EPYC, Intel Xeon)."]}